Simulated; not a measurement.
{"formula": "LaZn2AsN", "space_group": "Cmcm", "property": "orbital make-up of the electronic states", "method": {"name": "r²SCAN, with Löwdin's projections of the states", "program": "our DFT code", "known_error": "In our tests on 61 crystals, our DFT code and VASP agreed within 0.05 eV on a centre and 1 point on a share nine times in ten, but another choice of orbitals often changes a share by 10 to 60% of itself, and typically moves a centre by 0.1 eV, or by 0.3 for an early metal's d and 0.7 for a metal's p."}, "notes": ["Our DFT code projects the states on free atoms' orbitals, made orthogonal by Löwdin's method, and our own script averages over energy, so counts and shares are approximate.", "A shell's centre is the mean energy of the middle 80% of its filled states, over all its element's atoms, and its marks are the means around their 10% and 90% points. Its count includes its share of the bonds, so a formally empty shell has one too.", "What a shell has below the lowest energy that is counted, as in the 2s bands of N, O and F, is left out, so its count can be short.", "In our tests against measurement (in arXiv:1505.05245 and arXiv:2007.11150), r²SCAN put the d states of Zn and Cd 1.6 to 3.2 eV too high.", "Energies are from the Fermi level, and states are counted down to −12 eV, or −17 for Zn 3d and As 4s. A shell may have gaps between its marks, so its centre is a mean and needn't be a level. Weight in a distant band can pull a mark far out, and the centre too.", "Densities of states are of both spins, and are converged to about 5%, except beside narrow peaks and in dips. Those at the Fermi level are averaged over about 0.1 eV, so beside a steep edge they take in its tail.", "The rest of the states lies in shells that aren't named, such as most elements' outer s, or in no orbital, as between the atoms. Most metals' empty p shells aren't projected on, so their neighbours' counts and shares take in part of that weight.", "The d shell of La is wide enough to take in part of the neighbours' states, so its weight in the filled states and at the Fermi level can be too high.", "The f shell of La is empty in the free atom, so its count is mixed in from other states, and its weight in the filled states and at the Fermi level depends much on the projection."], "values": {"filled_shells": {"La 5d": {"electrons_per_atom": 1.7, "centre_eV": -3.52, "lower_mark_eV": -6.8, "upper_mark_eV": -1.0}, "La 4f": {"electrons_per_atom": 0.2, "centre_eV": -2.52, "lower_mark_eV": -5.2, "upper_mark_eV": -0.6}, "Zn 3d": {"electrons_per_atom": 9.9, "centre_eV": -8.2, "lower_mark_eV": -8.6, "upper_mark_eV": -7.5}, "As 4s": {"electrons_per_atom": 1.7, "centre_eV": -12.0, "lower_mark_eV": -13.0, "upper_mark_eV": -5.6}, "As 4p": {"electrons_per_atom": 4.2, "centre_eV": -4.22, "lower_mark_eV": -7.8, "upper_mark_eV": -1.9}, "N 2p": {"electrons_per_atom": 4.4, "centre_eV": -3.56, "lower_mark_eV": -7.0, "upper_mark_eV": -2.2}}, "states_at_the_fermi_level_per_eV_per_atom": 0.14, "mean_states_per_eV_per_atom_in_ranges_from_the_fermi_level": {"−1.5 to 0 eV": 0.14, "−0.3 to 0 eV": 0.13, "0 to 0.3 eV": 0.16, "0 to 1.5 eV": 0.44}, "shares_at_the_fermi_level_percent": {"La 5d": 33, "As 4p": 14, "La 4f": 7, "N 2p": 5, "As 4s": 3, "Zn 3d": 1, "the rest": 37}, "states_at_the_fermi_level_per_eV_per_atom_of_its_element": {"La 5d": 0.23, "La 4f": 0.051, "Zn 3d": 0.005, "As 4s": 0.02, "As 4p": 0.098, "N 2p": 0.032}}, "structure": {"cell": {"a": 3.826, "b": 11.26, "c": 7.94}, "sites": [["La", "4c", 0, 0.4575, 0.25], ["Zn", "8f", 0, 0.17, 0.0469], ["As", "4c", 0, 0.7317, 0.25], ["N", "4a", 0, 0, 0]], "relaxed_in": "r²SCAN", "starting_structure": "a calculated one from the Alexandria database"}, "ground_state": {"method": "r²SCAN", "program": "our DFT code", "energy_above_hull_meV_per_atom": 68, "magnetic_order": "none"}, "notes_on_the_results": {"notes": ["Within 1.5 eV of the Fermi level the density of states, per eV and atom and averaged over about 0.1 eV, is highest (1.09) at the upper end of that range. Within 1.5 eV of the Fermi level it is lowest (0.11) at −1.20 eV."]}, "run_times": {"this_property": ["Our DFT code, r²SCAN single point with density of states (10 atoms, 500 k-points, 2,916-point k-mesh for the density of states): 34 s on 16 vCPUs (AMD EPYC)."]}}